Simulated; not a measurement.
{"series": "Capture at the (+3/+2) level of defects on a site of Ga in β-Ga₂O₃", "what_changes": "the atom that is put in", "about": "These values are gathered from the members' own records, and the series may have further members that aren't given here. A pair of members is compared in the methods that have both. The methods disagree on it if two put it in opposite orders, each by more than any stated margin, and it's otherwise too close to tell if one is within that margin. Signs are counted likewise. A percentage is null where the mean size is within the margin. Agreement between methods doesn't show that they're right.", "quantities": [{"quantity": "the level above the valence band, in eV", "methods_and_checks": ["DFT, in supercells of 120 to 224 sites, with the screened hybrid HSE06, r²SCAN with 1/ε∞ of exact exchange (DD-r²SCAN), the middle-range hybrid HISS and plain r²SCAN. Each has its own band edges and its own curves, along the line between the two charges' minima. A small v is a vacancy. HSE06's levels passed their lab check, missing 55 measured ones, mostly in Si, Ge and GaN, by 0.13 eV on average (10% of the gap), while HISS's and r²SCAN's failed it. HSE06's differences within a host missed by 0.14 eV, nearly their own mean size, its only three in oxides were about 0.4 eV too shallow, and no gate oxide or silicon nitride was checked."], "members": [{"member": "Cr_Ga", "note": "Its own record has further notes. It's outside the gap in r²SCAN.", "HSE06": 0.33, "DD-r²SCAN": 0.69, "HISS": 0.5, "r²SCAN": -0.05}, {"member": "W_Ga", "note": "It lies on site 2 of Ga's 2 kinds (6 O at a mean 2.00 Å in the crystal).", "HSE06": 1.96, "DD-r²SCAN": 2.48, "HISS": 2.38, "r²SCAN": 1.26}, {"member": "Re_Ga", "note": "It lies on site 2 of Ga's 2 kinds (6 O at a mean 2.00 Å in the crystal). Its own record has further notes.", "HSE06": 1.1, "DD-r²SCAN": 1.54, "HISS": 1.42, "r²SCAN": 0.5}], "agreement": {"margin": 0.03, "all methods": {"on_each_member's_sign": {"agree": 2, "disagree": 1}, "on_each_pair's_order": {"agree": 3, "disagree": 0}}, "DD-r²SCAN against HSE06": {"on_each_member's_sign": {"agree": 3, "disagree": 0}, "on_each_pair's_order": {"agree": 3, "disagree": 0}, "mean_difference": 0.44, "mean_absolute_difference_as_percent_of_the_mean_size": 38.9, "mean_absolute_difference_in_changes_between_members_as_percent_of_their_mean_size": 9.8}, "HISS against HSE06": {"on_each_member's_sign": {"agree": 3, "disagree": 0}, "on_each_pair's_order": {"agree": 3, "disagree": 0}, "mean_difference": 0.303, "mean_absolute_difference_as_percent_of_the_mean_size": 26.8, "mean_absolute_difference_in_changes_between_members_as_percent_of_their_mean_size": 15.3}, "r²SCAN against HSE06": {"on_each_member's_sign": {"agree": 2, "disagree": 1}, "on_each_pair's_order": {"agree": 3, "disagree": 0}, "mean_difference": -0.56, "mean_absolute_difference_as_percent_of_the_mean_size": 49.6, "mean_absolute_difference_in_changes_between_members_as_percent_of_their_mean_size": 19.6}}}, {"quantity": "the mean of the two charges' relaxation energies, in eV", "methods_and_checks": ["DFT, in supercells of 120 to 224 sites, with the screened hybrid HSE06, r²SCAN with 1/ε∞ of exact exchange (DD-r²SCAN), the middle-range hybrid HISS and plain r²SCAN. Each has its own band edges and its own curves, along the line between the two charges' minima. A small v is a vacancy. These missed their lab check: 20 in HSE06, mostly in GaN, were too large by 0.17 eV on average (53% of their mean), as an offset and not a factor, though changes within a host were good to 28%."], "members": [{"member": "Cr_Ga", "note": "Its own record has further notes.", "HSE06": 1.14, "DD-r²SCAN": 1.22, "HISS": 1.26, "r²SCAN": 0.95}, {"member": "W_Ga", "note": "It lies on site 2 of Ga's 2 kinds (6 O at a mean 2.00 Å in the crystal).", "HSE06": 1.12, "DD-r²SCAN": 1.2, "HISS": 1.24, "r²SCAN": 1.02}, {"member": "Re_Ga", "note": "It lies on site 2 of Ga's 2 kinds (6 O at a mean 2.00 Å in the crystal). Its own record has further notes.", "HSE06": 1.0, "DD-r²SCAN": 1.07, "HISS": 1.11, "r²SCAN": 0.88}], "agreement": {"margin": 0.03, "all methods": {"on_each_member's_sign": {"agree": 3, "disagree": 0}, "on_each_pair's_order": {"agree": 2, "disagree": 0, "too_close_to_tell": 1}}, "DD-r²SCAN against HSE06": {"on_each_member's_sign": {"agree": 3, "disagree": 0}, "on_each_pair's_order": {"agree": 2, "disagree": 0, "too_close_to_tell": 1}, "mean_difference": 0.0767, "mean_absolute_difference_as_percent_of_the_mean_size": 7.1, "mean_absolute_difference_in_changes_between_members_as_percent_of_their_mean_size": 7.1}, "HISS against HSE06": {"on_each_member's_sign": {"agree": 3, "disagree": 0}, "on_each_pair's_order": {"agree": 2, "disagree": 0, "too_close_to_tell": 1}, "mean_difference": 0.117, "mean_absolute_difference_as_percent_of_the_mean_size": 10.7, "mean_absolute_difference_in_changes_between_members_as_percent_of_their_mean_size": 7.1}, "r²SCAN against HSE06": {"on_each_member's_sign": {"agree": 3, "disagree": 0}, "on_each_pair's_order": {"agree": 2, "disagree": 0, "too_close_to_tell": 1}, "mean_difference": -0.137, "mean_absolute_difference_as_percent_of_the_mean_size": 12.6, "mean_absolute_difference_in_changes_between_members_as_percent_of_their_mean_size": 64.3}}}, {"quantity": "the classical barrier to capturing an electron, in eV, where the level is in the gap and the curves give one under 2.5", "methods_and_checks": ["DFT, in supercells of 120 to 224 sites, with the screened hybrid HSE06, r²SCAN with 1/ε∞ of exact exchange (DD-r²SCAN), the middle-range hybrid HISS and plain r²SCAN. Each has its own band edges and its own curves, along the line between the two charges' minima. A small v is a vacancy. These missed their lab check: half of 16 in HSE06 were 0.12 to 2.3 eV where the measured activation energy is under 0.09, so a high one doesn't show that the real capture is slow."], "members": [{"member": "Cr_Ga", "note": "Its own record has further notes."}, {"member": "W_Ga", "note": "It lies on site 2 of Ga's 2 kinds (6 O at a mean 2.00 Å in the crystal). HSE06's, DD-r²SCAN's, HISS's and r²SCAN's rest on an extended curve."}, {"member": "Re_Ga", "note": "It lies on site 2 of Ga's 2 kinds (6 O at a mean 2.00 Å in the crystal). Its own record has further notes. HSE06's, DD-r²SCAN's, HISS's and r²SCAN's rest on an extended curve."}]}, {"quantity": "the classical barrier to capturing a hole, in eV, where the level is in the gap and the curves give one under 2.5", "methods_and_checks": ["DFT, in supercells of 120 to 224 sites, with the screened hybrid HSE06, r²SCAN with 1/ε∞ of exact exchange (DD-r²SCAN), the middle-range hybrid HISS and plain r²SCAN. Each has its own band edges and its own curves, along the line between the two charges' minima. A small v is a vacancy. These missed their lab check: half of 16 in HSE06 were 0.12 to 2.3 eV where the measured activation energy is under 0.09, so a high one doesn't show that the real capture is slow."], "members": [{"member": "Cr_Ga", "note": "Its own record has further notes.", "DD-r²SCAN": 0.06}, {"member": "W_Ga", "note": "It lies on site 2 of Ga's 2 kinds (6 O at a mean 2.00 Å in the crystal).", "r²SCAN": 0.02}, {"member": "Re_Ga", "note": "It lies on site 2 of Ga's 2 kinds (6 O at a mean 2.00 Å in the crystal). Its own record has further notes.", "HSE06": 0.0, "DD-r²SCAN": 0.07, "HISS": 0.03, "r²SCAN": 0.04}]}]}